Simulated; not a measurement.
{"step": "Co(iPr-amd)* + H* → Co* + HiPr-amd*", "abbreviations": {"HiPr-amd": "N,N'-diisopropylacetamidine, C8H18N2", "iPr-amd": "N,N'-diisopropylacetamidinate, C8H17N2"}, "face": "CoSi(100)", "about": "Part of a network of reactions for the thermal atomic layer deposition of CoSi on itself. The slab was cut from the crystal at rev-vdW-DF2's lattice (a = 4.419 Å), and is 7.5 Å thick, with its lowest 50% of atoms held and Co and Si outermost. In rev-vdW-DF2 it had the lowest surface energy, by only 1 to 3%, of 29 endings of 6 low-index faces that aren't polar, each in its smallest cell, at chemical potentials midway between those of the film's equilibria with its two neighbouring solids. In rev-vdW-DF2's tests of this slab with Cl, CO and an adatom, a finer k-mesh than the energies' moved an energy of adsorption by up to 0.008 eV (0.5%), a wider cell (where the site was the same) by 0.005 eV (0.3%), and more held layers by 0.01 eV (0.7%), where the percentages are of those energies' mean size. The clean slab has no moment in rev-vdW-DF2, but r²SCAN+rVV10 has a magnetic state that is 20 meV an atom lower, which isn't used.", "method": "Plane-wave PAW DFT in our DFT code. rev-vdW-DF2 made the structures and vibrations, from starts that learned potentials proposed, and r²SCAN+rVV10, optB88-vdW and RPBE are single points on those structures. optB88-vdW is close kin to rev-vdW-DF2, so their agreement shows little, and RPBE has no dispersion, so it binds large fragments too weakly. A star marks what is adsorbed. Each fragment is alone in its cell on a clean face, where a film that grows is crowded and rough. Energies are electronic, with no zero-point energy unless they say so. The slab is Co64Si64, with its lowest 64 atoms held, in a cell of 1.56 nm² by 27.5 Å, with a dipole correction. Its k-mesh is 2×2 shifted for structures and 2×2 shifted for energies, which are extrapolated from a Gaussian smearing of 0.2 eV. Each energy had a search for lower electronic states. rev-vdW-DF2's also tested for a magnet, and the other methods have spin only where it found one. Wavenumbers are with the slab held still, so by the reduced mass the stretch of a bond to one of its atoms is too low, by up to about half where that atom is much the lighter. Reactants and products are each at their lowest found, and apart, from runs that aren't among those timed here. Atoms count as bonded within 1.22 times the sum of their covalent radii plus 0.1 Å, and hollows of different stacking aren't told apart.", "search": "The learned potential PET-MAD began 64 scans, and refined the lowest. Another learned potential climbed from 32 copies of the lowest tops. DFT tried 2 of the lowest paths, and a lower one may exist. Moves between sites and conformers are taken to be faster than the step. One calculator jumped between all these structures, which is the likely cause of any warning on its trajectory's energy.", "known_errors": ["Against 15 barriers of small molecules on Ru, Rh, Ir and NiAl, derived from measurements (three are those of functionals that match molecular beams, one of them RPBE), the mean absolute error was 0.41 eV (46% of the mean size) in rev-vdW-DF2, 0.50 (55%) in r²SCAN+rVV10, 0.35 (39%) in optB88-vdW and 0.16 (18%) in RPBE. On average rev-vdW-DF2 put the 7 from the gas 0.56 eV (77%) too low, the 5 splittings on the surface 0.29 eV (31%) too low and the 3 recombinations 0.28 eV (22%) too high. In rev-vdW-DF2, 29 differences between them of over 0.2 eV (0.87 on average) were 58% off, and 86% had the right sign. So rev-vdW-DF2 missed our pass mark (0.2 eV and 25%, with differences under 50% off and 85% right in sign). RPBE met it. Trends between faces are barely tested. No measured case had a halogen, a precursor or a large ligand, or was on Mo or a silicide.", "In all 26 whole reactions that were checked against tabulated enthalpies (of metal halides, carbonyls and RuO₄), all four methods put the way from the gaseous precursor to the film too far uphill, by a mean 1.6 to 1.9 eV a molecule (47% to 57% of the mean size). Their spread doesn't show this error, and how it's shared among the steps is unknown.", "A random 162 steps were searched again on PET-MAD alone, about three times as hard and from another seed. In rev-vdW-DF2 its top was over 0.1 eV lower (about 14% of a typical barrier) in 24, and that much higher in 11. Only 10 of the lower ones were converged saddles that lead to the products, and those were at most 0.5 eV lower.", "As a test of the program alone, VASP made r²SCAN+rVV10 single points on the same structures for 1099 steps of smaller fragments without spin. Its barriers differed from our DFT code's by a mean 0.004 eV (0.6% of their mean size), and by at most 0.03."], "outcome": "On the lowest proposed path DFT couldn't converge this step's saddle, so the barrier is only an estimate, which may be too high or too low. The top is no stationary point: DFT relaxed it with its reacting coordinates held where PET-MAD's path was highest, and with springs on any other bond within the adsorbate that was about to part. ", "reaction_energy_eV": {"rev-vdW-DF2": 0.68, "r²SCAN+rVV10": 0.79, "optB88-vdW": 0.69, "RPBE": 0.7, "range": "0.11 eV, 15% of their mean size (0.11 eV without RPBE)", "signs": "agree"}, "in_rev-vdW-DF2": {"apart": {"Co(iPr-amd)*": "Co to 3 Co and 2 Si; N to 1 Co; N to 1 Si", "H*": "H to 1 Co and 1 Si", "Co*": "Co to 3 Co and 2 Si", "HiPr-amd*": "C to 1 Co; N to 1 Si; N to 1 Co"}, "at_the_top": {"bonds_to_the_slab_Å": {"Co1–Si(s)": [2.23, 2.29], "Co1–Co(s)": [2.28, 2.62], "N7–Co(s)": [2.23]}, "own_bonds_Å": {"C2–C6": 1.5, "C6–N7": 1.36, "N7–C8": 1.51, "C8–C10": 1.53, "C8–C14": 1.52, "C6–N18": 1.33, "N18–C19": 1.47, "C19–C21": 1.52, "C19–C25": 1.53}, "bader_charge_e": 0.0, "bader_charges_e": {"Co1": -0.03, "C2": 0.01, "C6": 0.99, "N7": -1.05, "C8": 0.32, "C10": 0.01, "C14": 0.01, "N18": -1.13, "C19": 0.35, "C21": 0.01, "C25": 0.03}, "work_function_eV": {"clean": 4.79, "with_it": 3.6}, "d_band_centre_of_the_bonded_atoms_when_clean_eV": -1.15, "moment_of_the_cell_μB": 2.01, "largest_move_of_a_slab_atom_Å": 0.28, "wavenumbers_cm-1": "69i 30 53 55 70 83 90 101 110 137 141 158 182 202 210 220 236 242 256 265 308 347 386 389 440 464 512 545 596 644 765 800 856 884 893 899 917 929 969 989 1011 1072 1098 1106 1134 1136 1150 1261 1292 1299 1324 1334 1338 1342 1352 1361 1365 1373 1400 1412 1415 1420 1422 1425 1434 1440 1444 1453 1509 2762 2886 2896 2902 2929 2944 2953 2960 2967 2982 2991 3003 3006 3017 3026 3045 3058 3281", "structure_Å": "Co1 0.00 0.00 1.07; C2 -3.87 2.31 3.25; H3 -4.66 1.60 2.96; H4 -3.85 2.39 4.35; H5 -4.13 3.29 2.84; C6 -2.56 1.84 2.70; N7 -2.39 0.59 2.20; C8 -2.76 -0.44 3.24; H9 -3.02 0.11 4.16; C10 -1.50 -1.26 3.56; H11 -0.67 -0.60 3.86; H12 -1.70 -1.96 4.39; H13 -1.19 -1.85 2.69; C14 -3.94 -1.34 2.91; H15 -4.81 -0.76 2.56; H16 -4.24 -1.90 3.82; H17 -3.70 -2.08 2.14; N18 -1.51 2.66 2.77; C19 -1.43 4.03 3.31; H20 -2.25 4.62 2.86; C21 -0.10 4.63 2.89; H22 -0.02 5.67 3.23; H23 0.75 4.05 3.29; H24 0.02 4.67 1.78; C25 -1.54 4.05 4.84; H26 -0.75 3.44 5.28; H27 -2.51 3.67 5.19; H28 -1.43 5.08 5.20; H29 -0.65 2.27 2.36; Co(s) -0.95 0.12 -1.00; Si(s) 1.27 -0.81 -0.65; Si(s) 0.71 1.89 0.11; Co(s) -0.30 -2.35 -0.06; Co(s) -3.30 0.69 0.17"}}, "notes": ["Whatever has over nine atoms other than H is in a wider cell than the rest. Each energy is taken against its own cell's clean slab."], "doubts": ["Some of these results are doubtful; see the notes after them."], "notes_on_the_results": {"doubts": ["Co(iPr-amd)* has a moment, but r²SCAN+rVV10 would make the whole slab a magnet. So that method ran without spin, and its energy includes rev-vdW-DF2's change with spin, of -0.00 eV.", "Co* has a moment, but r²SCAN+rVV10 would make the whole slab a magnet. So that method ran without spin, and its energy includes rev-vdW-DF2's change with spin, of -0.08 eV.", "The top has a moment, but r²SCAN+rVV10 would make the whole slab a magnet. So that method ran without spin, and its energy includes rev-vdW-DF2's change with spin, of -0.14 eV."]}, "run_times": ["a search for a fragment's poses with the learned potential PET-MAD (156 atoms): 2,468 s on 16 vCPUs (Intel Xeon).", "a search for a step's saddles with the learned potential PET-MAD (157 atoms): 8,279 s on 16 vCPUs (AMD EPYC).", "rev-vdW-DF2 search for a saddle and its ends in our DFT code, with the learned potential PET-MAD choosing the steps (157 atoms): 38,982 s on 16 vCPUs (Intel Xeon).", "rev-vdW-DF2 relaxation of a slab in our DFT code (128 atoms): 64 s on 16 vCPUs (AMD EPYC).", "rev-vdW-DF2 single point on a slab in our DFT code, with a search for lower electronic states, 4 runs (128 to 157 atoms): 39 to 1,451 s each on 16 vCPUs (AMD EPYC).", "r²SCAN+rVV10 single point on a slab in our DFT code, with a search for lower electronic states, 2 runs (128 to 157 atoms): 226 to 253 s each on 16 vCPUs (AMD EPYC).", "optB88-vdW single point on a slab in our DFT code, with a search for lower electronic states, 2 runs (128 to 157 atoms): 64 to 1,036 s each on 16 vCPUs (AMD EPYC).", "RPBE single point on a slab in our DFT code, with a search for lower electronic states, 2 runs (128 to 157 atoms): 42 to 622 s each on 16 vCPUs (AMD EPYC).", "searches for saddles and their ends with a learned potential, and not DFT (157 atoms): 43 s on one shared H100.", "rev-vdW-DF2 force constants of an adsorbate by finite differences in our DFT code, 5 runs (157 atoms): 2,930 to 8,164 s each on 16 vCPUs (AMD EPYC, Intel Xeon)."]}